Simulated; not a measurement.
{"formula": "MgAl2O4", "space_group": "Fd-3m", "property": "the elastic constants, and the bulk, shear and Young's moduli", "method": {"name": "small strains, starting from the crystal as relaxed in vdW-DF3-opt2", "program": "VASP 6.6.1", "run_in": "vdW-DF3-opt2", "as_run": ["VASP strained the relaxed crystal, in vdW-DF3-opt2."], "in_general": "The cell is strained slightly along each independent direction, its atoms are relaxed, and the elastic constants are read from the stresses, in the ground state's own method and magnetic order. The moduli are Hill's means for a dense polycrystal at 0 K. They say how a perfect crystal gives at first, and nothing of when it yields or breaks. Our DFT code, VASP or ABINIT gives the forces and stresses, and our own scripts fit the constants to them. Outside our DFT code they also relax the atoms, and they correct VASP's stress for its cutoff."}, "notes": ["VASP strained the relaxed crystal, in vdW-DF3-opt2."], "values": {"bulk_modulus_in_GPa": 188, "shear_modulus_in_GPa": 100, "Young's_modulus_in_GPa": 255}, "structure": {"origin_choice": 2, "cell": {"a": 8.124}, "sites": [["Mg", "8a", 0.125, 0.125, 0.125], ["Al", "16d", 0.5, 0.5, 0.5], ["O", "32e", 0.2635, 0.2635, 0.2635]], "relaxed_in": "vdW-DF3-opt2", "starting_structure": "a measured one from the Crystallography Open Database"}, "notes_on_the_results": {"notes": ["Elastic constants in GPa (atoms relaxed under strains of about 1%): C₁₁ = 266, C₁₂ = 150, C₄₄ = 144.", "A polycrystal, by Hill's mean: bulk modulus 188 GPa, shear modulus 100 GPa, Young's modulus 255 GPa, Poisson's ratio 0.27."]}, "run_times": {"this_calculation": ["The learned potential PET-OMat, finite-difference Hessian to precondition DFT's relaxation, 3 runs (14 atoms): 7 to 15 s each on 4 vCPUs, summing to 36 s.", "VASP, vdW-DF3-opt2 relaxation in a fixed cell for the elastic constants, 3 runs (14 atoms, 5×5×5 k-mesh): from 33 s (1 step) to 2.1 min (3 steps) on 16 vCPUs (AMD EPYC), summing to 4.7 min.", "Together these used 77 vCPU-minutes."]}}